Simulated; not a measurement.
{"formula": "Ca2ScSbO6", "space_group": "P2_1/c", "property": "surface energy and band edges", "of": {"face": "(0 1 0)", "termination": "2 O, with Ca at 0.87 Å beneath it as cut"}, "method": {"name": "r²SCAN on a slab, with HSE06 for the band edges that are marked so", "program": "dft", "known_error": "In our tests on ten faces, ionisation energies were on average 0.4 eV off in HSE06 and 0.8 in r²SCAN, and up to 1.1 and 1.7 too low (MgO), and seven faces' affinities 0.3 and 0.4 eV off on average, and up to 0.9 and 1.2; the surface energy is untested."}, "notes": ["The band edges are the crystal's own, and leave out the face's states in the gap.", "The cut breaks 13.9 Ca–O (2.43 to 2.62 Å), 4.6 Sb–O (1.99 Å) and 4.6 Sc–O (2.09 Å) bonds per nm², for the two new faces together.", "The slab is bare and stoichiometric. A learned potential (PET-OMat) chose its cut and starting positions, from which r²SCAN relaxed it, with its middle held. A reconstruction may have been missed.", "The values leave out spin–orbit coupling.", "The remaining notes are on the crystal's structure and ground state.", "The gap in r²SCAN is typically 20 to 30% too narrow, by our tests."], "structure": {"cell": {"a": 5.49, "b": 5.643, "c": 9.582, "beta": 124.96}, "sites": [["Ca", "4e", 0.2624, 0.05, 0.7497], ["Sc", "2a", 0, 0, 0], ["Sb", "2d", 0.5, 0, 0.5], ["O", "4e", 0.1615, 0.0329, 0.2574], ["O", "4e", 0.2583, 0.6974, 0.049], ["O", "4e", 0.3582, 0.211, 0.0519]], "relaxed_in": "r²SCAN", "starting_structure": "a calculated one from the Materials Project", "slab": {"atoms": 60, "thickness_A": 16.9, "surface_cell": {"a": 5.49, "b": 7.85, "gamma": 90.0}}}, "values": {"surface_energy_J_per_m2": 1.52, "ionisation_energy_eV": 7.1, "electron_affinity_eV": 2.5, "ionisation_energy_hse06_eV": 7.86, "electron_affinity_hse06_eV": 2.08, "gap_at_face_eV": 2.92, "filled_surface_states_above_valence_top_eV": 0.7, "empty_surface_states_below_conduction_bottom_eV": 0.98, "tensile_surface_stress_averaged_over_directions_N_per_m": 0.5, "outer_atoms_move_out_from_slab_middle_A": {"O": {"least": -0.3, "greatest": -0.17}}}, "ground_state": {"method": "r²SCAN", "program": "dft", "energy_above_hull_meV_per_atom": 0, "magnetic_order": "none"}, "run_times": {"this_property": ["The learned potential PET-OMat, first guess at the structure, which DFT may not use (20 atoms): 8 s on 4 vCPUs (Intel Xeon).", "The learned potential PET-OMat, screening and relaxations of candidate slabs, 3 runs (at most 128 atoms): from 83 s (1 face) to 11 min (14 faces) on 16 vCPUs, summing to 14 min.", "r²SCAN single point, 7 runs (cell with vacuum): from 20 s (40 atoms, 12 k-points) to 48 s (60 atoms, 16 k-points) on 16 vCPUs (AMD EPYC), summing to 3.7 min.", "r²SCAN single point, 6 runs: from 10 s (20 atoms, 60 k-points) to 54 s (40 atoms, 16 k-points, cell with vacuum) on 4 vCPUs, summing to 3.0 min.", "r²SCAN relaxation in a fixed cell, 2 runs (40 atoms, 9 k-points, cell with vacuum, 5 steps): 43 s to 2.6 min each on 4 vCPUs.", "r²SCAN relaxation in a fixed cell, 4 runs (9 k-points, cell with vacuum): from 30 s (40 atoms, 6 steps) to 47 s (60 atoms, 7 steps) on 16 vCPUs (AMD EPYC), summing to 2.8 min.", "r²SCAN single point with band energies, 3 runs (60 atoms, cell with vacuum): from 84 s (12 k-points, bands at 29 k-points) to 2.1 min (16 k-points, bands at 38 k-points) on 16 vCPUs (AMD EPYC), summing to 5.1 min.", "r²SCAN single point with band energies, 2 runs (20 atoms, bands at 1 k-point): 11 s (24 k-points) and 13 s (36 k-points) on 4 vCPUs (AMD EPYC).", "HSE06 single point with band energies (20 atoms, 24 k-points, bands at 1 k-point): 21 s on 16 vCPUs (AMD EPYC).", "HSE06 single point, 3 runs (40 atoms, cell with vacuum): from 8.3 min (6 k-points) to 12 min (9 k-points) on 16 vCPUs (AMD EPYC), summing to 32 min.", "Together these used 16 vCPU-hours.", "These runs were for 3 cuts of its faces together."]}}